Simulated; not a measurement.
{"step": "Al(CH3CH(CH3)O)Cl2* → Al(CH3CH(CH3)O)Cl* + Cl*", "face": "Al₃Ti(110)", "about": "Part of a network of reactions for the thermal atomic layer deposition of Al3Ti on itself. The slab was cut from the crystal at rev-vdW-DF2's lattice (a = 3.833, c = 8.610 Å), and is 8.1 Å thick, with its lowest 57% of atoms held and Al outermost. In rev-vdW-DF2 it had the lowest surface energy of 23 endings of 9 low-index faces that aren't polar, each in its smallest cell, at chemical potentials midway between those of the film's equilibria with its two neighbouring solids. In rev-vdW-DF2's tests of this slab with Cl, CO and an adatom, a finer k-mesh than the energies' moved an energy of adsorption by up to 0.03 eV (1.9%), a wider cell (where the site was the same) by 0.007 eV (0.5%), and more held layers by 0.07 eV (4.5%), where the percentages are of those energies' mean size.", "method": "Plane-wave PAW DFT in our DFT code. rev-vdW-DF2 made the structures and vibrations, from starts that learned potentials proposed, and r²SCAN+rVV10, optB88-vdW and RPBE are single points on those structures. optB88-vdW is close kin to rev-vdW-DF2, so their agreement shows little, and RPBE has no dispersion, so it binds large fragments too weakly. A star marks what is adsorbed. Each fragment is alone in its cell on a clean face, where a film that grows is crowded and rough. Energies are electronic, with no zero-point energy unless they say so. The slab is Al66Ti18, with its lowest 48 atoms held, in a cell of 1.40 nm² by 27.5 Å, with a dipole correction. Its k-mesh is 2×2 shifted for structures and 3×3 shifted for energies, which are extrapolated from a Gaussian smearing of 0.2 eV. Each energy had a search for lower electronic states. rev-vdW-DF2's also tested for a magnet, and the other methods have spin only where it found one. Wavenumbers are with the slab held still, so by the reduced mass the stretch of a bond to one of its atoms is too low, by up to about half where that atom is much the lighter. Reactants and products are each at their lowest found, and apart, from runs that aren't among those timed here. Free molecules and solids were relaxed in rev-vdW-DF2 too, in cells and meshes of their own, and each method has one cutoff for them and the slab. Atoms count as bonded within 1.22 times the sum of their covalent radii plus 0.1 Å, and hollows of different stacking aren't told apart.", "search": "The learned potential PET-MAD began 18 scans and 40 guesses with the bonds half made, and refined the lowest, which it also tried at 24 other places. Another learned potential climbed from 32 copies of the lowest tops. DFT tried 3 of the lowest paths, and a lower one may exist. Moves between sites and conformers are taken to be faster than the step. One calculator jumped between all these structures, which is the likely cause of any warning on its trajectory's energy.", "known_errors": ["Against 15 barriers of small molecules on Ru, Rh, Ir and NiAl, derived from measurements (three are those of functionals that match molecular beams, one of them RPBE), the mean absolute error was 0.41 eV (46% of the mean size) in rev-vdW-DF2, 0.50 (55%) in r²SCAN+rVV10, 0.35 (39%) in optB88-vdW and 0.16 (18%) in RPBE. On average rev-vdW-DF2 put the 7 from the gas 0.56 eV (77%) too low, the 5 splittings on the surface 0.29 eV (31%) too low and the 3 recombinations 0.28 eV (22%) too high. In rev-vdW-DF2, 29 differences between them of over 0.2 eV (0.87 on average) were 58% off, and 86% had the right sign. So rev-vdW-DF2 missed our pass mark (0.2 eV and 25%, with differences under 50% off and 85% right in sign). RPBE met it. Trends between faces are barely tested. No measured case had a halogen, a precursor or a large ligand, or was on Mo or a silicide.", "In all 26 whole reactions that were checked against tabulated enthalpies (of metal halides, carbonyls and RuO₄), all four methods put the way from the gaseous precursor to the film too far uphill, by a mean 1.6 to 1.9 eV a molecule (47% to 57% of the mean size). Their spread doesn't show this error, and how it's shared among the steps is unknown.", "A random 162 steps were searched again on PET-MAD alone, about three times as hard and from another seed. In rev-vdW-DF2 its top was over 0.1 eV lower (about 14% of a typical barrier) in 24, and that much higher in 11. Only 10 of the lower ones were converged saddles that lead to the products, and those were at most 0.5 eV lower.", "As a test of the program alone, VASP made r²SCAN+rVV10 single points on the same structures for 1099 steps of smaller fragments without spin. Its barriers differed from our DFT code's by a mean 0.004 eV (0.6% of their mean size), and by at most 0.03."], "outcome": "The top is a saddle that was converged on DFT's forces, with a negative curvature along its mode. DFT relaxations from its two sides gave the structures before and after it. Those could stop at 0.05 eV/Å, so either may be a shelf and no true minimum.", "top_above_the_reactants_eV": {"rev-vdW-DF2": 0.27, "r²SCAN+rVV10": 0.31, "optB88-vdW": 0.28, "RPBE": 0.24, "range": "0.07 eV, 25% of their mean size (0.04 eV without RPBE)"}, "top_above_the_free_molecule_eV": {"rev-vdW-DF2": -2.4, "r²SCAN+rVV10": -2.51, "optB88-vdW": -2.44, "RPBE": -1.23, "range": "1.28 eV, 60% of their mean size (0.11 eV without RPBE)", "signs": "agree"}, "reaction_energy_eV": {"rev-vdW-DF2": 0.3, "r²SCAN+rVV10": 0.32, "optB88-vdW": 0.33, "RPBE": 0.16, "range": "0.17 eV, 61% of their mean size (0.03 eV without RPBE)", "signs": "agree"}, "rates": {"about": "By transition-state theory, at kT/h over the highest in free energy of the top and the two sides, with no tunnelling, diffusion or count of equivalent paths. Where two fragments meet, a constant is per site, and is to be multiplied by both coverages. The adsorbate's atoms vibrate harmonically on a rigid slab, with imaginary modes and those under 50 cm⁻¹ raised to that, which understates the entropy of what is loosely bound.", "°C": [200, 300, 400], "forward": {"rev-vdW-DF2_zero_point_change_to_the_top_eV": -0.01, "rev-vdW-DF2_prefactor_over_the_top_at_300_°C_per_s": "4.3e+12", "log10_rate_constant_per_s": {"rev-vdW-DF2": [9.8, 10.3, 10.7], "r²SCAN+rVV10": [9.4, 10.0, 10.4], "optB88-vdW": [9.8, 10.3, 10.6], "RPBE": [10.2, 10.6, 10.9], "range": [0.8, 0.6, 0.5], "range_without_RPBE": [0.4, 0.3, 0.3]}}, "backward": {"rev-vdW-DF2_zero_point_change_to_the_top_eV": -0.01, "rev-vdW-DF2_prefactor_over_the_top_at_300_°C_per_s": "2.4e+12", "log10_rate_constant_per_s": {"rev-vdW-DF2": [12.8, 12.7, 12.7], "r²SCAN+rVV10": [12.5, 12.5, 12.5], "optB88-vdW": [12.9, 12.8, 12.8], "RPBE": [11.6, 11.8, 11.9], "range": [1.3, 1.0, 0.9], "range_without_RPBE": [0.4, 0.3, 0.3]}}, "from_the_gas": {"about": "Of an ideal gas that is trapped at every collision, and then either leaves or takes this step, on 15 sites a nm².", "collisions_per_site_and_s_at_10_Pa": [6400.0, 5900.0, 5400.0], "log10_chance_per_collision": {"rev-vdW-DF2": [0.0, 0.0, 0.0], "r²SCAN+rVV10": [0.0, 0.0, 0.0], "optB88-vdW": [0.0, 0.0, 0.0], "RPBE": [0.0, 0.0, 0.0], "range": [0.0, 0.0, 0.0], "range_without_RPBE": [0.0, 0.0, 0.0]}}}, "in_rev-vdW-DF2": {"apart": {"Al(CH3CH(CH3)O)Cl2*": "Al to 4 Al and 1 Ti; O to 1 Al; Cl to 1 Al", "Al(CH3CH(CH3)O)Cl*": "Al to 4 Al and 1 Ti; O to 1 Al", "Cl*": "Cl to 2 Al"}, "along_the_path": {"before": {"eV_against_the_top_on_the_structures_mesh": -0.27, "parting_Al1–Cl14_Å": 2.37, "bonded": "Al to 4 Al and 1 Ti; O to 1 Al; Cl to 1 Al"}, "top": {"eV_against_the_top_on_the_structures_mesh": 0.0, "parting_Al1–Cl14_Å": 3.18, "bonded": "Al to 4 Al and 1 Ti; O to 1 Al; Cl to 2 Al"}, "after": {"eV_against_the_top_on_the_structures_mesh": -0.02, "parting_Al1–Cl14_Å": 3.52, "bonded": "Al to 4 Al and 1 Ti; O to 1 Al; Cl to 2 Al"}}, "at_the_top": {"bonds_to_the_slab_Å": {"Al1–Ti(s)": [2.64], "Al1–Al(s)": [2.78, 2.87, 2.94, 3.04], "O12–Al(s)": [1.9], "Cl14–Al(s)": [2.32, 2.78]}, "own_bonds_Å": {"C2–C6": 1.52, "C6–C8": 1.52, "Al1–O12": 1.84, "C6–O12": 1.47, "Al1–Cl13": 2.15}, "bader_charge_e": -1.43, "bader_charges_e": {"Al1": 1.16, "C2": 0.02, "C6": 0.44, "C8": 0.02, "O12": -1.46, "Cl13": -0.82, "Cl14": -0.84}, "work_function_eV": {"clean": 4.3, "with_it": 4.32}, "d_band_centre_of_the_bonded_atoms_when_clean_eV": 1.23, "largest_move_of_a_slab_atom_Å": 0.18, "wavenumbers_cm-1": "62i 43 46 56 59 74 98 107 133 168 184 231 240 260 318 380 410 427 478 591 813 899 908 914 1085 1125 1159 1324 1333 1350 1365 1426 1430 1441 1448 2925 2929 2956 2995 3003 3018 3024", "structure_Å": "Al1 0.00 0.00 1.36; C2 2.97 1.71 3.43; H3 3.52 2.42 2.78; H4 3.24 1.94 4.47; H5 3.31 0.69 3.21; C6 1.47 1.85 3.24; H7 0.94 1.18 3.93; C8 0.97 3.27 3.40; H9 1.46 3.94 2.68; H10 -0.12 3.33 3.26; H11 1.20 3.64 4.42; O12 1.10 1.38 1.89; Cl13 -1.09 -0.62 3.10; Cl14 2.31 -2.05 2.14; Ti(s) -0.05 -0.13 -1.28; Al(s) -1.43 -2.30 -0.03; Al(s) 1.41 2.07 0.15; Al(s) 1.32 -2.28 0.06; Al(s) -1.42 2.02 -0.09; Al(s) 4.06 -2.27 0.00"}}, "notes": ["No barrier was sought between the gas and its adsorbed state.", "In rev-vdW-DF2, optB88-vdW the top lies below the reactants or the products, so the barrier is only the rise to the higher of those."], "run_times": ["a search for a fragment's poses with the learned potential PET-MAD (98 atoms): 1,139 s on 16 vCPUs (Intel Xeon).", "a search for a step's saddles with the learned potential PET-MAD (98 atoms): 539 s on 16 vCPUs (AMD EPYC).", "rev-vdW-DF2 search for a saddle and its ends in our DFT code, with the learned potential PET-MAD choosing the steps (98 atoms): 1,447 s on 16 vCPUs (AMD EPYC).", "rev-vdW-DF2 relaxation of a slab in our DFT code (84 atoms): 22 s on 16 vCPUs (AMD EPYC).", "rev-vdW-DF2 single point on a slab in our DFT code, with a search for lower electronic states, 3 runs (84 to 98 atoms): 15 to 902 s each on 16 vCPUs (AMD EPYC, Intel Xeon).", "r²SCAN+rVV10 single point on a slab in our DFT code, with a search for lower electronic states, 2 runs (84 to 98 atoms): 85 to 407 s each on 16 vCPUs (AMD EPYC, Intel Xeon).", "optB88-vdW single point on a slab in our DFT code, with a search for lower electronic states, 2 runs (84 to 98 atoms): 29 to 106 s each on 16 vCPUs (AMD EPYC, Intel Xeon).", "RPBE single point on a slab in our DFT code, with a search for lower electronic states, 2 runs (84 to 98 atoms): 21 to 64 s each on 16 vCPUs (AMD EPYC, Intel Xeon).", "searches for saddles and their ends with a learned potential, and not DFT (98 atoms): 19 s on one shared H100.", "rev-vdW-DF2 force constants of an adsorbate by finite differences in our DFT code, 3 runs (98 atoms): 390 to 1,568 s each on 16 vCPUs (AMD EPYC, Intel Xeon)."]}